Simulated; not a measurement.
{"material": "AlN with Zn on 4.17% of the cation sites and V on 2.08% of the cation sites, stress-free", "wanted": "its permittivity, stiffness and piezoelectric constants", "series": ["AlN with 2 X on cation sites and 1 V on cation sites, in a cell of 48 formula units, stress-free: the element X changes", "AlN with 2 Zn on cation sites and 1 X on cation sites, in a cell of 48 formula units, stress-free: the element X changes", "AlN with 2n Zn on cation sites and n V on cation sites, in a cell of 48 formula units, stress-free: the number n changes"], "method": "Plane-wave PAW DFT in our DFT code, at 0 K, in a neutral periodic cell of 48 formula units, Al45Zn2VN48, with a smooth cutoff centred at 570 eV (510 in HSE06). Structures were searched with the learned potential PET-MAD, and relaxed on the forces of r²SCAN+rVV10. The cations are in one fixed quasi-random arrangement. The cell's a and c are relaxed, and it keeps its hexagonal shape. Values in r²SCAN, PBEsol, LDA and HSE06 are each relaxed again in that functional, on its own lattice. Gaps are between the last filled and the first empty level on four k-points that include Γ, after a search for lower electronic states. Optical permittivities and Born charges are by perturbation theory, on k-points that our DFT code refines. The ions' harmonic response, the stiffness and the Berry phases are by finite differences on the k-point (¼, ¼, ¼), and in HSE06 on those four points.", "definitions": "Permittivities are relative and at fixed strain, stiffnesses are at fixed field, and piezoelectric constants are the proper ones. All are those of one domain, with no part from moving walls, hopping defects or a change of phase. Axis 3 is c, from a cation to the anion that it bonds along c, and the tensors are averaged about it. d33f = e33/C33 and e31f = e31 − e33·C13/C33 are a clamped film's, kt² = e33²/(e33² + ε₀·ε33·C33), and the sound speed is the longitudinal one at open circuit. The effective polar frequency is that at which one vibration with all the Born charges' strength would give the ions' part of the permittivity. The shifts are means along axis 3, for a field or a strain along it, and linearity is tested only there. Coordinations are Hoppe's effective ones.", "known_errors": ["Mean errors of r²SCAN+rVV10 against measurements at room temperature, with marks that were set beforehand: undoped wurtzites' stiffness, 5% on 15 values (mark 10%); undoped wurtzites' piezoelectric constants, 17% on 6 values (mark 20%); undoped wurtzites' static permittivity, 8% on 5 values (mark 15%); AlScN's stiffness, 5% on 14 values (mark 10%) and 8% on 6 changes with doping (mark 50%); AlScN's piezoelectric constants e, 10% on 11 values (mark 20%) and 22% on 2 changes with doping (mark 50%); AlScN's piezoelectric constants d, 13% on 7 values (mark 30%); d33 in wurtzite alloys other than AlScN, 57% on 4 values (mark 30%), which misses; their gain in d33, 37% on 6 changes with doping (mark 50%); AlN alloys' coupling, 36% on 7 values (mark 30%) and 65% on 2 changes with doping (mark 50%), which misses; AlN alloys' sound speed, 6% on 5 values (mark 7%) and 20% on 3 changes with doping (mark 50%); AlN alloys' static permittivity, 19% on 8 values (mark 20%); wurtzites' optical permittivity, 12% on 11 values (mark 10%) and 37% on 5 changes with doping (mark 50%), which misses.", "For AlN and its alloys alone, the sizes were off by these amounts: static permittivity −35 to +15% (9 values); constants e −13 to +24% (14 values); constants d −22 to +28% (9 values); coupling −4 to +94% (7 values); stiffness −16 to +14% (19 values); optical permittivity −6 to −3% (3 values).", "Most alloys' measured values are films' or resonators', and laboratories differ by up to about half, so that error may not all be the method's. Strained films, GaN's piezoelectric constants and hosts other than AlN, GaN and ZnO weren't checked against measurements.", "Against denser k-meshes, in three alloys, the semilocal permittivities, stiffnesses and e33 moved by 0.2% at most, and the shears' e by under 2%.", "In 8 polar cells VASP, along our DFT code's patterns of shifts, differed on average by 12.6% in the ions' part of ε33, 1.2% in e33 and 0.3% in C33.", "In 12 nitride alloys, the standard deviation between two or three quasi-random arrangements was 0 to 8% in e33, 1 to 12% in d33f and 0 to 5% in ε33."], "phases": {"wurtzite": {"static_permittivity_33": {"r²SCAN+rVV10": 9.93, "r²SCAN": 9.96, "PBEsol": 10.7, "LDA": 10.41, "HSE06": 9.88}, "static_permittivity_11": {"r²SCAN+rVV10": 8.28, "r²SCAN": 8.31, "PBEsol": 8.85, "LDA": 8.64, "HSE06": 8.22}, "optical_permittivity_33": {"r²SCAN+rVV10": 4.71, "r²SCAN": 4.69, "PBEsol": 5.16, "LDA": 5.07, "HSE06": 4.53}, "optical_permittivity_11": {"r²SCAN+rVV10": 4.45, "r²SCAN": 4.43, "PBEsol": 4.84, "LDA": 4.75, "HSE06": 4.31}, "e33_C_per_m2": {"r²SCAN+rVV10": 1.5, "r²SCAN": 1.45, "PBEsol": 1.59, "LDA": 1.65, "HSE06": 1.51}, "e31_C_per_m2": {"r²SCAN+rVV10": -0.58, "r²SCAN": -0.55, "PBEsol": -0.62, "LDA": -0.65, "HSE06": -0.57}, "e15_C_per_m2": {"r²SCAN+rVV10": -0.29, "r²SCAN": -0.28, "PBEsol": -0.32, "LDA": -0.34, "HSE06": -0.3}, "d33_pm_per_V": {"r²SCAN+rVV10": 5.4, "r²SCAN": 5.1, "PBEsol": 6.4, "LDA": 6.3, "HSE06": 5.5}, "d31_pm_per_V": {"r²SCAN+rVV10": -2.2, "r²SCAN": -2.1, "PBEsol": -2.6, "LDA": -2.6, "HSE06": -2.2}, "d15_pm_per_V": {"r²SCAN+rVV10": -2.5, "r²SCAN": -2.4, "PBEsol": -3.0, "LDA": -3.1, "HSE06": -2.5}, "d33f_pm_per_V": {"r²SCAN+rVV10": 4.06, "r²SCAN": 3.94, "PBEsol": 4.68, "LDA": 4.65, "HSE06": 4.12}, "e31f_C_per_m2": {"r²SCAN+rVV10": -1.02, "r²SCAN": -0.97, "PBEsol": -1.13, "LDA": -1.18, "HSE06": -1.03}, "thickness_coupling_kt2_percent": {"r²SCAN+rVV10": 6.5, "r²SCAN": 6.1, "PBEsol": 7.3, "LDA": 7.7, "HSE06": 6.6}, "C33_GPa": {"r²SCAN+rVV10": 369, "r²SCAN": 368, "PBEsol": 339, "LDA": 355, "HSE06": 365}, "C11_GPa": {"r²SCAN+rVV10": 393, "r²SCAN": 392, "PBEsol": 365, "LDA": 383, "HSE06": 392}, "C12_GPa": {"r²SCAN+rVV10": 140, "r²SCAN": 137, "PBEsol": 136, "LDA": 144, "HSE06": 140}, "C13_GPa": {"r²SCAN+rVV10": 109, "r²SCAN": 107, "PBEsol": 109, "LDA": 115, "HSE06": 111}, "C44_GPa": {"r²SCAN+rVV10": 116, "r²SCAN": 117, "PBEsol": 106, "LDA": 110, "HSE06": 117}, "sound_speed_along_c_km_per_s": {"r²SCAN+rVV10": 10.73, "r²SCAN": 10.72, "PBEsol": 10.38, "LDA": 10.52, "HSE06": 10.69}, "gap_eV": {"r²SCAN+rVV10": 1.63, "r²SCAN": 1.63, "PBEsol": 1.42, "LDA": 1.4, "HSE06": 2.8}, "lattice_constants_A": {"r²SCAN+rVV10": [3.112, 4.984], "r²SCAN": [3.116, 4.991], "PBEsol": [3.121, 4.993], "LDA": [3.096, 4.953], "HSE06": [3.114, 4.98]}, "what_explains_them_in_r²SCAN+rVV10": {"c_over_a": 1.601, "mean_u": 0.3817, "least_and_most_buckling_of_a_column_A": [0.53, 0.63], "volume_per_cation_site_A3": 20.91, "density_g_per_cm3": 3.422, "by_element": {"Al": {"coordination": 4.0, "bond_A": 1.888, "bader_charge_e": 2.5, "born_charge_11_33_e": [2.56, 2.72], "shift_against_N_pm_per_MV_per_cm": 0.22, "shift_against_N_pm_per_percent_of_strain": 0.95}, "Zn": {"coordination": 4.0, "bond_A": 2.02, "bader_charge_e": 1.09, "born_charge_11_33_e": [1.75, 1.94], "shift_against_N_pm_per_MV_per_cm": 0.23, "shift_against_N_pm_per_percent_of_strain": 0.99}, "V": {"coordination": 4.0, "bond_A": 1.823, "bader_charge_e": 2.02, "born_charge_11_33_e": [3.02, 3.64], "shift_against_N_pm_per_MV_per_cm": 0.17, "shift_against_N_pm_per_percent_of_strain": 1.26}, "N": {"coordination": 3.9, "bond_A": 1.89, "bader_charge_e": -2.43, "born_charge_11_33_e": [-2.54, -2.71]}}, "effective_polar_frequency_11_33_per_cm": [657, 599], "ions'_part_of_the_permittivity_33": {"linear": 5.23, "between fields of ±1 MV/cm": 5.22}, "with_the_ions_clamped": {"e33_C_per_m2": -0.48, "C33_GPa": 466}, "ions'_part_of_e33_C_per_m2": {"linear": 1.98, "between strains of ±0.5%": 1.98}}}}, "changes": {"from": "AlN, stress-free", "the wurtzite phase's static permittivity along c": {"r²SCAN+rVV10": 0.78, "r²SCAN": 0.79, "PBEsol": 0.91, "LDA": 0.88, "HSE06": 0.73, "methods_agree_on_the_sign": "yes"}, "the wurtzite phase's e33, in C/m²": {"r²SCAN+rVV10": -0.01, "r²SCAN": -0.01, "PBEsol": 0.0, "LDA": 0.01, "HSE06": -0.02, "methods_agree_on_the_sign": "too close to tell"}, "the wurtzite phase's d33 with its plane clamped, in pm/V": {"r²SCAN+rVV10": 0.14, "r²SCAN": 0.13, "PBEsol": 0.2, "LDA": 0.22, "HSE06": 0.1, "methods_agree_on_the_sign": "yes"}, "the wurtzite phase's thickness coupling kt², in %": {"r²SCAN+rVV10": -0.3, "r²SCAN": -0.3, "PBEsol": -0.3, "LDA": -0.2, "HSE06": -0.5, "methods_agree_on_the_sign": "yes"}, "the wurtzite phase's C33, in GPa": {"r²SCAN+rVV10": -15, "r²SCAN": -16, "PBEsol": -15, "LDA": -16, "HSE06": -16, "methods_agree_on_the_sign": "yes"}}, "r²SCAN+rVV10_structure_of_the_wurtzite_phase": {"cell_A": [[9.337, 0.0, 0.0], [0.0, 10.781, 0.0], [0.0, 0.0, 9.968]], "fractional_positions": {"Al": "0.0002 0.0007 0.9997; 0.1670 0.2502 0.9991; 0.0006 0.1667 0.2502; 0.1661 0.4148 0.2508; 0.0020 0.0003 0.5005; 0.1680 0.2502 0.5001; 0.0007 0.1673 0.7495; 0.1678 0.4167 0.7495; 0.0006 0.4993 0.9987; 0.1664 0.7503 0.9992; 0.0044 0.6638 0.2524; 0.1664 0.9169 0.2513; 0.0000 0.4986 0.5024; 0.1659 0.7512 0.5013; 0.0006 0.6657 0.7491; 0.1664 0.9173 0.7514; 0.3330 0.0003 0.9971; 0.5003 0.2502 0.0004; 0.3327 0.1664 0.2504; 0.4946 0.4139 0.2501; 0.4985 0.2487 0.5008; 0.3344 0.1659 0.7504; 0.3332 0.4994 0.0003; 0.5001 0.7494 0.9939; 0.3288 0.6642 0.2522; 0.5006 0.9219 0.2524; 0.3323 0.4994 0.5016; 0.4945 0.7535 0.5010; 0.3320 0.6661 0.7489; 0.4996 0.9177 0.7505; 0.6670 0.0007 0.9992; 0.8329 0.2495 0.9988; 0.6666 0.1672 0.2508; 0.8387 0.4141 0.2518; 0.6660 0.0003 0.5015; 0.8335 0.2483 0.5008; 0.6653 0.1666 0.7492; 0.8332 0.4168 0.7490; 0.6666 0.4998 0.9941; 0.8337 0.7504 0.9939; 0.8331 0.9223 0.2529; 0.6672 0.4942 0.5015; 0.8385 0.7534 0.5011; 0.6674 0.6666 0.7478; 0.8341 0.9181 0.7495", "Zn": "0.3321 0.0015 0.5034; 0.4992 0.4160 0.7511", "V": "0.6672 0.6669 0.2485", "N": "0.9989 0.9999 0.1898; 0.1655 0.2498 0.1891; 0.0000 0.1668 0.4404; 0.1647 0.4176 0.4399; 0.9999 0.0007 0.6914; 0.1667 0.2501 0.6912; 0.9997 0.1669 0.9406; 0.1666 0.4171 0.9411; 0.9998 0.5001 0.1899; 0.1662 0.7491 0.1897; 0.9987 0.6648 0.4411; 0.1564 0.9111 0.4369; 0.9999 0.4994 0.6921; 0.1653 0.7509 0.6918; 0.9993 0.6665 0.9413; 0.1648 0.9159 0.9430; 0.3336 0.9985 0.1891; 0.5013 0.2492 0.1912; 0.3325 0.1767 0.4355; 0.5008 0.4181 0.4391; 0.3326 0.9985 0.7059; 0.5002 0.2404 0.6874; 0.3336 0.1678 0.9428; 0.5007 0.4176 0.9564; 0.3313 0.5004 0.1921; 0.5048 0.7461 0.1917; 0.3330 0.6672 0.4400; 0.5105 0.9117 0.4367; 0.3236 0.5053 0.6875; 0.5008 0.7497 0.6902; 0.3334 0.6670 0.9416; 0.5018 0.9151 0.9432; 0.6675 0.0004 0.1895; 0.8330 0.2507 0.1900; 0.6676 0.1663 0.4401; 0.8339 0.4154 0.4396; 0.6678 0.9987 0.6919; 0.8334 0.2501 0.6911; 0.6669 0.1664 0.9407; 0.8331 0.4169 0.9416; 0.6685 0.5061 0.1940; 0.8294 0.7481 0.1925; 0.6677 0.6662 0.4303; 0.8335 0.9174 0.4410; 0.6772 0.5063 0.6858; 0.8339 0.7513 0.6900; 0.6675 0.6669 0.9405; 0.8336 0.9162 0.9414"}}, "run_times": ["one phase's search with PET-MAD, and its r²SCAN+rVV10 relaxations in our DFT code, 2 runs (96 atoms): 117 to 158 s each on 8 vCPUs (AMD EPYC).", "r²SCAN+rVV10 relaxations and responses to fields and strains, for 1 phase, in our DFT code (96 atoms): 53 s on one H200.", "the phases relaxed again in r²SCAN, in our DFT code, with steps from PET-MAD (96 atoms): 57 s on 8 vCPUs (AMD EPYC).", "r²SCAN relaxations and responses to fields and strains, for 1 phase, in our DFT code (96 atoms): 36 s on one H200.", "the phases relaxed again in PBEsol, in our DFT code, with steps from PET-MAD (96 atoms): 38 s on 8 vCPUs (AMD EPYC).", "PBEsol relaxations and responses to fields and strains, for 1 phase, in our DFT code (96 atoms): 39 s on one H200.", "the phases relaxed again in LDA, in our DFT code, with steps from PET-MAD (96 atoms): 31 s on 8 vCPUs (AMD EPYC).", "LDA relaxations and responses to fields and strains, for 1 phase, in our DFT code (96 atoms): 26 s on one H200.", "HSE06 relaxations and responses to fields and strains, for 1 phase, in our DFT code (96 atoms): 100 s on one H200."]}